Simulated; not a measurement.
{"formula": "TiOBr", "space_group": "Pmmn", "property": "magnetic ground state among collinear orders", "method": {"name": "r²SCAN+U+rVV10 (U = 1.4 eV on Ti)", "program": "dft", "known_error": "On oxides and halides with a U in our tests, it told rightly whether a magnet has a net moment or is an antiferromagnet in 158 of 184, missed measured ordered moments by 0.3 μB on average, and gave an order to 10 of 11 that really have none. Its competing phases and elements may have used one too. Put on one zero, their energies agreed within 0.13 meV per atom in nine of ten, but about one magnetic run in fifty ended in another state."}, "notes": ["The moments are spins alone, and a site's is that within a sphere whose radius is about 0.4 of its atom's shortest bond.", "A U can give moments to a compound with one d electron that really has none, as it does the metal SrVO₃, and VO₂, whose ions really pair."], "caution": "Some of these results are doubtful; see the notes after them.", "structure": {"origin_choice": 2, "cell": {"a": 3.522, "b": 3.777, "c": 8.505}, "sites": [["Ti", "2a", 0.25, 0.25, 0.1106], ["O", "2b", 0.25, 0.75, 0.0495], ["Br", "2b", 0.25, 0.75, 0.6706]], "relaxed_in": "r²SCAN+U+rVV10 (U = 1.4 eV on Ti)", "starting_structure": "a measured one from the Crystallography Open Database"}, "values": {"magnetic_order": "antiferromagnetic", "kind_of_order_is_decided_in_this_method": true, "net_moment_μB_per_formula_unit": 0.0, "site_moments_μB": {"Ti": [0.68, -0.68]}, "list_of_orders": [{"order": "the ground state's order (spins opposed in half of the Ti–Ti pairs at 3.19 Å, all at 3.55 Å, none at 3.78 Å, half at 7.09 Å and none at 7.11 Å)", "energy_meV_per_magnetic_atom": -3.0}, {"order": "spins opposed in half of the Ti–Ti pairs at 3.19 Å, all at 3.55 Å, half at 3.78 Å, half at 7.09 Å and none at 7.11 Å", "energy_meV_per_magnetic_atom": -2.4}, {"order": "spins opposed in half of the Ti–Ti pairs at 3.19 Å, all at 3.55 Å, all at 3.78 Å, half at 7.09 Å and none at 7.11 Å", "energy_meV_per_magnetic_atom": -1.9}, {"order": "spins opposed in 1/4 of the Ti–Ti pairs at 3.19 Å, half at 3.55 Å, half at 3.78 Å, 3/4 at 7.09 Å and all at 7.11 Å", "energy_meV_per_magnetic_atom": -1.2}, {"order": "parallel spins", "energy_meV_per_magnetic_atom": 0}]}, "ground_state": {"method": "r²SCAN+U+rVV10", "program": "dft", "energy_above_hull_meV_per_atom": 0}, "notes_on_the_results": {"notes": ["By their coarse meshes of k-points, the list's energies can be several meV off.", "Spins are opposed in half of the Ti–Ti pairs at 3.20 Å and in all at 3.52 Å. The spins form alternating (102) layers, 2.7 Å apart. The pairs that O bridges at over 140° are Ti–O–Ti at 3.78 Å (149°), all parallel.", "This is the lowest state found from ten collinear starts. The list's distances and energies, per Ti, are from rougher runs with fewer k-points, on the structure relaxed from parallel spins. With the two compared states relaxed and with the full k-points, this state lies 5.4 meV per Ti below parallel spins. The list leaves out further states, from 0.0 up.", "The electrons with a U may settle in several states, and this is the lowest that a search found in this cell."]}}